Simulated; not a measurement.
{"formula": "Mn(HSO4)2·H2O", "space_group": "P2_1/c", "property": "electric field gradients and quadrupole couplings", "method": {"name": "r²SCAN+U+rVV10 (U = 1.7 eV on Mn)", "program": "dft", "known_error": "In our tests on 74 crystals, none a known magnet or with a U, 83 quadrupole couplings lay typically 10% from the measured ones, but small ones can be far off, and in four salts with nearly degenerate d orbitals Fe's Mössbauer splittings were mostly 1.6 to 3 times too large."}, "notes": ["The gradients are for atoms at rest. Vzz is the tensor's principal value of largest size. A coupling is the size of eQVzz/h, for the isotope's tabulated quadrupole moment Q (Stone, IAEA, INDC(NDS)-0833, 2021). A site's number counts its element's sites in the structure's order.", "The gradients are those of the magnetic state, whose order, uneven filling of the orbitals or slight distortion can give a site a gradient or an asymmetry that the structure's symmetry forbids. Where it makes a site's atoms differ, the largest is given. An NQR line leaves out the hyperfine field of that order, which would split it.", "Our tests had no ²H. Where water or a CH₃, NH₃ or NH₄ group turns, a measured coupling is an average, and can be far smaller.", "The remaining notes are on the crystal's structure and ground state.", "In our tests on oxides of divalent Mn or Ni, the gap in r²SCAN with a U was mostly too narrow, by up to 1.8 eV.", "r²SCAN+U+rVV10 can choose the wrong magnetic order, or give one to a crystal that really has none."], "caution": "Some of these results are doubtful; see the notes after them.", "structure": {"cell": {"a": 8.571, "b": 4.964, "c": 16.204, "beta": 110.28}, "sites": [["Mn", "4e", 0.2421, 0.2517, 0.4895], ["H", "4e", 0.1583, 0.0638, 0.7366], ["H", "4e", 0.1935, 0.615, 0.7451], ["H", "4e", 0.3087, 0.7227, 0.3245], ["H", "4e", 0.4151, 0.7361, 0.2253], ["S", "4e", -0.0031, 0.7436, 0.8835], ["S", "4e", 0.4721, 0.7399, 0.1063], ["O", "4e", 0.0308, 0.0292, 0.9013], ["O", "4e", 0.0965, 0.2395, 0.7189], ["O", "4e", 0.1162, 0.1273, 0.577], ["O", "4e", 0.1486, 0.584, 0.9011], ["O", "4e", 0.2609, 0.7222, 0.2605], ["O", "4e", 0.3168, 0.6132, 0.5667], ["O", "4e", 0.385, 0.132, 0.9074], ["O", "4e", 0.4571, 0.0447, 0.5808], ["O", "4e", 0.4829, 0.247, 0.7923]], "relaxed_in": "r²SCAN+U+rVV10 (U = 1.7 eV on Mn)", "starting_structure": "a calculated one from the Materials Project"}, "values": {"sites": {"Mn": {"Vzz_1e21_V_per_m2": -1.06, "asymmetry": 0.36, "Vzz_axis": "at 49° to its shortest bond (to O)", "isotope": "55Mn", "quadrupole_coupling_size_MHz": 8.47, "highest_NQR_line_MHz": 2.48}, "H1": {"Vzz_1e21_V_per_m2": 2.5, "asymmetry": 0.18, "isotope": "2H", "quadrupole_coupling_size_MHz": 0.173, "highest_NQR_line_MHz": 0.138}, "H2": {"Vzz_1e21_V_per_m2": 3.79, "asymmetry": 0.1, "isotope": "2H", "quadrupole_coupling_size_MHz": 0.262, "highest_NQR_line_MHz": 0.203}, "H3": {"Vzz_1e21_V_per_m2": 3.8, "asymmetry": 0.09, "isotope": "2H", "quadrupole_coupling_size_MHz": 0.263, "highest_NQR_line_MHz": 0.203}, "H4": {"Vzz_1e21_V_per_m2": 2.4, "asymmetry": 0.18, "isotope": "2H", "quadrupole_coupling_size_MHz": 0.166, "highest_NQR_line_MHz": 0.132}, "S1": {"Vzz_1e21_V_per_m2": 4.38, "asymmetry": 0.08, "isotope": "33S", "quadrupole_coupling_size_MHz": 7.34, "highest_NQR_line_MHz": 3.68}, "S2": {"Vzz_1e21_V_per_m2": 3.68, "asymmetry": 0.11, "isotope": "33S", "quadrupole_coupling_size_MHz": 6.17, "highest_NQR_line_MHz": 3.09}, "O1": {"Vzz_1e21_V_per_m2": 13.4, "asymmetry": 0.15, "isotope": "17O", "quadrupole_coupling_size_MHz": 8.29, "highest_NQR_line_MHz": 2.48}, "O2": {"Vzz_1e21_V_per_m2": 14.5, "asymmetry": 0.94, "isotope": "17O", "quadrupole_coupling_size_MHz": 8.95, "highest_NQR_line_MHz": 2.39}, "O3": {"Vzz_1e21_V_per_m2": 13.5, "asymmetry": 0.18, "isotope": "17O", "quadrupole_coupling_size_MHz": 8.36, "highest_NQR_line_MHz": 2.49}, "O4": {"Vzz_1e21_V_per_m2": 13.6, "asymmetry": 0.12, "isotope": "17O", "quadrupole_coupling_size_MHz": 8.4, "highest_NQR_line_MHz": 2.51}, "O5": {"Vzz_1e21_V_per_m2": -12.6, "asymmetry": 0.87, "isotope": "17O", "quadrupole_coupling_size_MHz": 7.77, "highest_NQR_line_MHz": 2.1}, "O6": {"Vzz_1e21_V_per_m2": 13.5, "asymmetry": 0.15, "isotope": "17O", "quadrupole_coupling_size_MHz": 8.35, "highest_NQR_line_MHz": 2.49}, "O7": {"Vzz_1e21_V_per_m2": 13.6, "asymmetry": 0.12, "isotope": "17O", "quadrupole_coupling_size_MHz": 8.4, "highest_NQR_line_MHz": 2.51}, "O8": {"Vzz_1e21_V_per_m2": 13.5, "asymmetry": 0.14, "isotope": "17O", "quadrupole_coupling_size_MHz": 8.35, "highest_NQR_line_MHz": 2.5}, "O9": {"Vzz_1e21_V_per_m2": 15.0, "asymmetry": 0.85, "isotope": "17O", "quadrupole_coupling_size_MHz": 9.26, "highest_NQR_line_MHz": 2.51}}}, "ground_state": {"method": "r²SCAN+U+rVV10", "program": "dft", "energy_above_hull_meV_per_atom": 0, "magnetic_order": "antiferromagnetic", "kind_of_order_is_decided_in_this_method": false}, "notes_on_the_results": {"notes": ["By Löwdin's projections, Mn's d orbitals hold 5.18 electrons, and dxy + dx²−y² − (dxz + dyz)/2 − dz² is −0.01, with z along the axis of Vzz. These counts move charge from anions to cations, so they compare only between sites with like neighbours, and to about 0.03 electron. A positive imbalance makes Vzz more positive, but uneven p orbitals, which aren't counted, often outweigh it.", "Where the asymmetry is near 1, Vzz's sign and axis say little.", "The remaining notes are on the crystal's structure and ground state.", "The magnetic order is undecided, since the lowest states are too close to rank with confidence.", "The gap depends on the order: in r²SCAN+U+rVV10 and on the same k-points, another state, with a net moment of 2.5 μB per formula unit, has a gap that is 0.17 eV narrower."]}, "run_times": {"this_property": ["r²SCAN+U+rVV10 single point with electric field gradients (64 atoms, 70 k-points, spin-polarised): 2.7 min on 16 vCPUs (AMD EPYC).", "r²SCAN+U+rVV10 single point (64 atoms, 70 k-points, spin-polarised): 3.7 min on 16 vCPUs (AMD EPYC).", "Together these used 1.7 vCPU-hours."]}}